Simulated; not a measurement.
{"formula": "BaYAgSe3", "space_group": "Cmcm", "property": "point defect", "of": {"defect": "interstitial H"}, "method": {"name": "HSE06 supercell at one k-point, with the atoms held where r²SCAN+rVV10 left them after a search in PBEsol, and corrected for its size", "program": "VASP 6.6.1, with our DFT code for the band gap and the permittivities, and pydefect 0.10.1 for the correction", "known_error": "Hydrogen's levels were 0.09 eV from measured ones on average in eight semiconductors."}, "notes": ["Charges from +1 to −1 were calculated, in a supercell of 48 atoms whose images lie 9.5 Å apart. There, at one mean-value k-point, away from Γ, VASP relaxed 13 defect structures with PBEsol, and then, with r²SCAN+rVV10, the best at each charge that the defect held. A relaxation stops, often at its first step in the second functional, once it is predicted to gain under 4 meV more in the first or 8 meV in the second, and that gain is counted. One that runs out of steps may have up to 50 meV left. The size correction (after Kumagai and Oba) uses a static permittivity of 12.8 to 16.5 by axis.", "Only its likeliest places were calculated, so a lower one may have been missed. Only the nearest neighbours are listed, so longer bonds may be left out.", "The remaining notes are on the crystal's structure and ground state.", "r²SCAN+rVV10 puts Cu's and Ag's filled d levels too high, so such a compound's gap is typically 0.6 to 1.1 eV too narrow, and can close."], "values": {"host_band_gap_eV": 2.07, "stable_charges": [1, -1], "transition_levels": [{"charges": "+1/-1", "above_valence_band_eV": 1.31, "below_conduction_band_eV": 0.76}]}, "structure": {"cell": {"a": 4.253, "b": 14.098, "c": 10.678}, "sites": [["Ag", "4c", 0, 0.4682, 0.25], ["Ba", "4c", 0, 0.7503, 0.25], ["Y", "4a", 0, 0, 0], ["Se", "4c", 0, 0.0787, 0.25], ["Se", "8f", 0, 0.3629, 0.0494]], "relaxed_in": "r²SCAN+rVV10", "starting_structure": "a measured one from the Crystallography Open Database"}, "ground_state": {"method": "r²SCAN+rVV10", "program": "our DFT code", "energy_above_hull_meV_per_atom": 0, "magnetic_order": "none"}, "notes_on_the_results": {"notes": ["VASP then ran HSE06 on four of the defect's structures and on the perfect cell, with the atoms held. Those are the states that were stable in r²SCAN or might become so, and the hybrid hasn't tested any other charge. The valence-band top is the perfect cell's highest level, moved by r²SCAN's step from its k-point to the true top, and the gap of 2.1 eV is HSE06's by our DFT code.", "As the Fermi level rises through the gap, the defect's charge goes from +1 to −1. (+1/−1) lies 1.31 eV above the valence-band top and 0.76 eV below the conduction-band bottom. It takes more than one electron at once (negative U), and there the charge 0 lies 0.61 eV higher.", "Counting from the valence-band top, the study from r²SCAN+rVV10's energies, in the same gap, has (+1/−1) at 1.22 eV.", "At a charge of +1, it has 1 Se at 1.50 Å. At a charge of −1, it has 1 Y at 1.97 Å, 1 Ba at 2.32 Å and 1 Ag at 2.39 Å."]}, "run_times": {"this_property": ["Our DFT code, r²SCAN single point, 2 runs (12 atoms): 15 s (48 k-points) and 25 s (144 k-points) on 4 vCPUs (AMD EPYC).", "Our DFT code, r²SCAN single point with band energies (12 atoms, 48 k-points, bands at 52 k-points): 10 s on 16 vCPUs (AMD EPYC).", "Our DFT code, r²SCAN single point with band energies, 2 runs (12 atoms): 11 s (48 k-points, bands at 8 k-points) and 13 s (81 k-points, bands at 4 k-points) on 4 vCPUs (AMD EPYC).", "Our DFT code, HSE06 single point (12 atoms, 48 k-points): 1.8 min on 16 vCPUs (AMD EPYC).", "Our DFT code, r²SCAN DFPT Γ-point phonons, permittivity and Born charges with their ground state (12 atoms, 81 k-points, further k-points of its own for the field's response): 76 s on 16 vCPUs (AMD EPYC).", "pydefect, finite-size charge corrections, 20 runs: 2 to 3 s each on 4 vCPUs, summing to 53 s.", "Its runs, timed or not, include those on the perfect crystal, and the semilocal search for the defect's structures."]}}